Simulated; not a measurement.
{"subject": "A step of wet etching: the Si–Ge bond of SiH₂(GeH₃)–GeH₃, attacked in water by two HF, with 3 further water molecules", "context": "The cluster is a free molecule that stands for one site of SiGe, with no lattice to hold it. The etchant is met in concentrated HF. Clusters and etchants are crossed systematically, so this needn't be a workable etch, and one step's rate isn't a film's etch rate.", "cluster_smiles": "[GeH3][SiH2:1][GeH3:2]", "etchant_smiles": "[FH:3].F", "numbered_atoms": "1 is the centre, 2 leaves it, and 3 or an atom like it attacks. Protons on N, O, S and halogens are free to move, so the names are of the starting forms.", "total_charge": 0, "method": {"search": "A learned potential (OrbMol-v2), with a correction for the solvent that we fitted to DFT, searched at random for the complexes, intermediates and saddles, with protons passing directly or by way of the other molecules. It kept only paths on which the named etchant breaks the named bond, though a water may bind the centre too, and which leave the cluster's other bonds whole. So an attack by another of the molecules, on another bond or on a capping group may be faster. Most of that search ran on a quicker network that we taught to copy the potential, which then refined the lowest. All structures are closed shells, so no path by way of radicals, or of the solid's own electrons and holes, was searched.", "structures_and_vibrations": "B3LYP-D4 in PySCF, in a C-PCM continuum of water with SMD's radii (but at least 2 Å for metals), then converged the lowest candidates, followed each saddle downhill to both its ends by relaxations in short steps, and gave the vibrations, by differences of its forces. Its basis is def2-SVP on H to F, and def2-TZVP on heavier atoms without the main groups' f functions, with diffuse functions on N, chalcogens and halogens. Every structure, vibration and energy here is from DFT or beyond. ", "energies": "Final energies are single points by PySCF, in the def2-TZVPD basis with density fitting, in SMD's continuum of water at 25 °C, with SMD18's radii for Br and I and at least 2 Å for each metal. Elements past Kr have def2's scalar-relativistic core potentials, and there is no other relativity, no spin–orbit coupling and no counterpoise correction. The second continuum is C-PCM, with 1.2 times the van der Waals radii (1.32 Å for H, and at least 2.4 Å for metals) and no surface tensions. The values in a vacuum are on the same structures. There most ions with two or more negative charges don't bind their last electrons, which only the basis holds in. CCSD(T) is a composite estimate of its basis limit in a vacuum, with ωB97M-V's solvation energy added: Hartree–Fock in quadruple zeta, MP2's correlation extrapolated from triple and quadruple zeta (both by PySCF), and Psi4's DLPNO-CCSD(T) less its local MP2 in triple zeta, with its normal cut-offs, but for a tight one on pairs and looser ones on triples. The bases are jun-cc-pV(n+d)Z for H, B to F and Al to Cl, cc-pwCVnZ for the d block, and aug-cc-pwCVnZ less its highest diffuse shell for the heavier p block, with core potentials from Cu on. The d block's outer cores and the heavier p block's d shells are correlated, and other cores are frozen. On 14 small reactions of ours, the local approximation was 0.014 eV (0.6% of their mean size) from canonical CCSD(T) on average, and at most 0.04 eV (3%), and bound every complex a little too weakly.", "charges_and_bond_orders": "Charges, Wiberg's bond orders (both in intrinsic atomic orbitals) and frontier levels are ωB97M-V's in SMD. Atoms are numbered by their lines in that point's own structure, and angles are in degrees.", "free_energies": "A free energy adds to each method's energy the zero-point and thermal terms of a rigid rotor and harmonic oscillator, with Grimme's free-rotor entropy for soft modes, at 1 mol/L. Each state is the lowest arrangement that was found for it, with no symmetry number or entropy of conformers, so values are for one bond. Changes of conformer and of hydrogen bonds, the moves of protons away from an intermediate's centre or within the reactants' and products' complexes, and a metal's uptake of water are all taken to be fast.", "barriers_and_rates": "The barrier is the largest rise in free energy along the path, from the separate reactants, their complex, or any intermediate that is reached before that rise's top. B3LYP-D4, with estimated thermal terms, judges which minima off the path are so reached. But where such a minimum seemed deep enough to raise the barrier, and its way in lay within about 30 kJ/mol of that top, ωB97M-V at 25 °C settles it for all methods. Every method's barrier is along the path that is lowest by ωB97M-V, which needn't be its own lowest. Rates are Eyring's, with no tunnelling or recrossing. The continuum is that of pure water at 25 °C at every temperature, which is a rough stand-in for a hot or concentrated bath, and its own entropy is counted in the energy. Bringing molecules together costs a gas's entropy here, so a barrier from the separate reactants probably grows too fast with temperature, by roughly 15 kJ/mol in 100 K, and these rates give no reliable activation energy."}, "known_errors": "These calculations missed their check against measurements, in every method. On 31 measured rates of molecules in water, ωB97M-V's barriers are 13 kJ/mol (17%) off on average, which is over a hundredfold in rate. It orders 49 of 53 clearly different pairs of molecules' rates rightly, but its differences are about as far off as the measured ones are large. Against 19 etch rates of Si, Ge and their compounds, each taken as one site's barrier, it's 27 kJ/mol (30%) off, and orders only 16 of 21 clear pairs rightly, so it doesn't predict selectivities. Its 22 activation energies are 30 kJ/mol (51%) too low on average. No molecule tested an oxidation, fluoride's attack on Si, or any bond of Si or Ge but Si–O, and nothing tested HfO₂, ZrO₂, a low-k film or any III–V compound but AlN. For bonds of Ge, ωB97M-V rightly makes SiGe slower than Si in TMAH, but with a barrier 40 kJ/mol (46%) too high. That of Ge in H₂O₂ is 57 (83%) too high, which wrongly makes it slower than Si there, though it really etches far faster. In our own tests, three new searches in place of the one, with an earlier and less thorough way of following them up, moved 102 barriers by 4 kJ/mol (6%) on average, 13 of them by over 10, and by at most 26. Converging and vibrating the structures again in a triple-zeta basis on every atom moved 21 smaller cases' barriers by 1.2 kJ/mol (1.4%) on average, and by at most 4. The forces leave out the grid's response. Adding it, on a finer grid, moved 34 structures' free energies by 0.3 kJ/mol on average (0.4% of a typical barrier), and by at most 3.", "separate_reactants": {"about": "The zero of every level is the cluster alone at 1 mol/L, and the etchant together with its waters at 1 mol/L, each in the continuum. That leaves out the coming together of HF and HF from a dilute bath, whose free energy is +4 kJ/mol by ωB97M-V at 1 mol/L, from three waters round each.", "cluster": {"centre": "Si2", "centre's_charge": 0.28, "centre's_neighbours": [{"atoms": "Si2–Ge3", "group": "GeH₃, which leaves", "length_ang": 2.39, "bond_order": 1.0, "charge": 0.23}, {"atoms": "Si2–Ge1", "group": "GeH₃", "length_ang": 2.391, "bond_order": 1.0, "charge": 0.23, "angle_from_the_leaving_atom": 111}, {"atoms": "Si2–H7", "group": "H", "length_ang": 1.488, "bond_order": 0.96, "charge": -0.12, "angle_from_the_leaving_atom": 110}, {"atoms": "Si2–H8", "group": "H", "length_ang": 1.488, "bond_order": 0.96, "charge": -0.12, "angle_from_the_leaving_atom": 109}], "highest_filled_eV": -9.557, "lowest_empty_eV": 1.316}, "etchant_with_its_waters": {"molecules": "2 HF + 3 H₂O", "highest_filled_eV": -11.835}}, "mechanism": "direct: no adduct of the new group was found to lie on the path", "lowest_path_found": [{"point": "the reactants' complex", "molecules": "Ge₂SiH₈ + 2 HF + 3 H₂O", "free_energy_at_25_C_kJ_per_mol": {"ωB97M-V": 29.1, "PBE0-D3(BJ)": 27.8, "r²SCAN-D4": 28.7, "LC-ωPBE-D3(BJ)": 27.7, "ωB97M-V in C-PCM": 43.9}, "energy_without_thermal_terms_by_ωB97M-V_kJ_per_mol": -24.1, "centre": "Si2", "centre's_charge": 0.28, "centre's_neighbours": [{"atoms": "Si2–Ge3", "group": "GeH₃, which leaves", "length_ang": 2.393, "bond_order": 1.0, "charge": 0.23}, {"atoms": "Si2–Ge1", "group": "GeH₃", "length_ang": 2.39, "bond_order": 1.0, "charge": 0.23, "angle_from_the_leaving_atom": 110}, {"atoms": "Si2–H12", "group": "H", "length_ang": 1.485, "bond_order": 0.96, "charge": -0.12, "angle_from_the_leaving_atom": 110}, {"atoms": "Si2–H13", "group": "H", "length_ang": 1.488, "bond_order": 0.96, "charge": -0.11, "angle_from_the_leaving_atom": 110}]}, {"point": "saddle 1", "what": "Between the two ends of its descents, Si2–F5 forms, Si2–Ge3 breaks, H17 moves from O6 to F4, H18 moves from F4 to O7, H19 moves from F5 to O6, H22 moves from O7 to O8 and H23 moves from O8 to Ge3.", "unstable_mode_per_cm": "249i", "that_mode_mostly_changes": ["Ge3–H23", "O8–H23"], "free_energy_at_25_C_kJ_per_mol": {"ωB97M-V": 106.5, "PBE0-D3(BJ)": 115.2, "r²SCAN-D4": 106.8, "LC-ωPBE-D3(BJ)": 123.8, "ωB97M-V in C-PCM": 121.9}, "energy_without_thermal_terms_by_ωB97M-V_kJ_per_mol": 58.1, "centre": "Si2", "centre's_charge": 0.89, "centre's_neighbours": [{"atoms": "Si2–Ge3", "group": "GeH₃, which leaves", "length_ang": 3.475, "bond_order": 0.08, "charge": -0.25}, {"atoms": "Si2–Ge1", "group": "GeH₃", "length_ang": 2.394, "bond_order": 0.98, "charge": 0.2, "angle_from_the_leaving_atom": 86}, {"atoms": "Si2–F5", "group": "F", "length_ang": 1.666, "bond_order": 0.56, "charge": -0.58, "hydrogen_bonds_accepted": 1, "angle_from_the_leaving_atom": 167}, {"atoms": "Si2–H12", "group": "H", "length_ang": 1.479, "bond_order": 0.92, "charge": -0.14, "angle_from_the_leaving_atom": 65}, {"atoms": "Si2–H13", "group": "H", "length_ang": 1.475, "bond_order": 0.92, "charge": -0.15, "angle_from_the_leaving_atom": 77}], "other_changing_bonds": [{"atoms": "Ge3–H23", "length_ang": 2.019, "bond_order": 0.36}, {"atoms": "F4–H17", "length_ang": 1.011, "bond_order": 0.56}, {"atoms": "O6–H17", "length_ang": 1.422, "bond_order": 0.25}, {"atoms": "O7–H22", "length_ang": 1.512, "bond_order": 0.2}, {"atoms": "O8–H22", "length_ang": 1.038, "bond_order": 0.63}, {"atoms": "O8–H23", "length_ang": 1.118, "bond_order": 0.52}]}, {"point": "the products' complex", "molecules": "GeSiH₅F + GeH₄ + HF + 3 H₂O", "free_energy_at_25_C_kJ_per_mol": {"ωB97M-V": -35.5, "PBE0-D3(BJ)": -9.5, "r²SCAN-D4": -20.5, "LC-ωPBE-D3(BJ)": -23.3, "ωB97M-V in C-PCM": -25.7}, "energy_without_thermal_terms_by_ωB97M-V_kJ_per_mol": -87.0, "centre": "Si2", "centre's_charge": 0.93, "centre's_neighbours": [{"atoms": "Si2–Ge3", "group": "GeH₄, which leaves", "length_ang": 4.231, "bond_order": 0, "charge": 0.39}, {"atoms": "Si2–Ge1", "group": "GeH₃", "length_ang": 2.387, "bond_order": 0.97, "charge": 0.19}, {"atoms": "Si2–F5", "group": "F", "length_ang": 1.66, "bond_order": 0.56, "charge": -0.62, "hydrogen_bonds_accepted": 0}, {"atoms": "Si2–H12", "group": "H", "length_ang": 1.475, "bond_order": 0.92, "charge": -0.17}, {"atoms": "Si2–H13", "group": "H", "length_ang": 1.479, "bond_order": 0.92, "charge": -0.15}]}], "barrier": {"at_25_C_kJ_per_mol": {"ωB97M-V": 106.5, "PBE0-D3(BJ)": 115.2, "r²SCAN-D4": 106.8, "LC-ωPBE-D3(BJ)": 123.8, "ωB97M-V in C-PCM": 121.9}, "range_over_the_methods_kJ_per_mol": 17.3, "that_range_as_percent_of_ωB97M-V's_barrier": 16, "by_ωB97M-V_it_runs": "from the separate reactants to saddle 1", "its_parts_by_ωB97M-V_kJ_per_mol": {"energy_in_a_vacuum": 98.9, "the_continuum": -40.8, "zero_point_energy": -2.3, "thermal_enthalpy": 2.2, "minus_T_times_entropy": 48.5}, "the_same_rise_by_the_structures'_B3LYP-D4_kJ_per_mol": 123.2}, "rates": [{"celsius": 25, "barrier_by_ωB97M-V_kJ_per_mol": 106.5, "log10_of_the_rate_per_second_with_1_mol_per_L_of_etchant_with_its_parts_together": {"ωB97M-V": -5.9, "PBE0-D3(BJ)": -7.4, "r²SCAN-D4": -5.9, "LC-ωPBE-D3(BJ)": -8.9, "ωB97M-V in C-PCM": -8.6}}, {"celsius": 80, "barrier_by_ωB97M-V_kJ_per_mol": 116.0, "log10_of_the_rate_per_second_with_1_mol_per_L_of_etchant_with_its_parts_together": {"ωB97M-V": -4.3, "PBE0-D3(BJ)": -5.6, "r²SCAN-D4": -4.3, "LC-ωPBE-D3(BJ)": -6.8, "ωB97M-V in C-PCM": -6.6}}], "net_reaction": {"about": "That bond's reaction with the neutral reagent, between separate molecules in the continuum with no explicit water, each at 1 mol/L but for water, which is pure. Against eight measured equilibria, ωB97M-V's net reactions are 28 kJ/mol (109%) too favourable for the four in which HF replaces a borate's OH, and 6 (47%) off on average for the rest. Against the NBS tables (Wagman et al., J. Phys. Chem. Ref. Data 11, Suppl. 2, 1982), ωB97M-V in SMD hydrates a lone HF 14 kJ/mol (43%) too weakly, and a water 4 kJ/mol (16%) too strongly, which by itself makes the side with HF too high.", "smiles": "F + [GeH3][SiH2][GeH3] >> F[SiH2][GeH3] + [GeH4]", "free_energy_at_25_C_kJ_per_mol": {"ωB97M-V": -91.7, "PBE0-D3(BJ)": -72.5, "r²SCAN-D4": -87.4, "LC-ωPBE-D3(BJ)": -81.4, "CCSD(T)": -86.2, "ωB97M-V in C-PCM": -91.9}, "energy_without_thermal_terms_by_ωB97M-V_kJ_per_mol": -83.6}, "other_saddles_or_held_points": {"about": "These are the structures' own B3LYP-D4 energies, with no thermal terms, above the reactants' complex. None is on the paths above.", "list": [{"between": ["the reactants' complex", "an adduct"], "is_a_saddle": true, "energy_kJ_per_mol": 70.4, "changing_bonds_ang": ["Si–F 2.04", "F–H 1.42", "F–H 1.11", "F–H 1.52", "O–H 1.41", "O–H 1.25", "O–H 1.04", "O–H 1.07"]}, {"between": ["the products' complex", "an intermediate with the bond broken and a new group on the centre"], "is_a_saddle": true, "energy_kJ_per_mol": 89.5, "changing_bonds_ang": ["Ge–H 1.97", "O–H 1.14"]}, {"between": ["an intermediate with the bond broken and a new group on the centre", "an adduct"], "is_a_saddle": true, "energy_kJ_per_mol": 90.2, "changing_bonds_ang": ["Si–Ge 2.94"]}, {"between": ["the products' complex", "an adduct"], "is_a_saddle": true, "energy_kJ_per_mol": 92.6, "changing_bonds_ang": ["Si–Ge 2.87", "Ge–H 2.46"]}, {"between": ["the reactants' complex", "an intermediate with the bond broken and a new group on the centre"], "is_a_saddle": true, "energy_kJ_per_mol": 96.2, "changing_bonds_ang": ["Si–Ge 3.20", "F–H 1.02", "F–H 2.50", "O–H 1.40"]}]}, "starts_in_the_search": 8581, "series": ["Si–GeH₃, with H or GeH₃ on the centre, in which what changes is the number of GeH₃ groups on the centre", "Si(GeH₃)–GeH₃, with H or OH on the centre, in which what changes is the number of OH groups on the centre", "Si(GeH₃)–GeH₃, with H or F on the centre, in which what changes is the number of F groups on the centre", "MH₂ with two M′H₃ groups, one of which leaves, in which what changes is the elements M and M′", "SiH₂(GeH₃)–GeH₃ with each etchant"], "structures_ang": {"the separate cluster": ["Ge -1.961 -0.333 0.190", "Si 0.163 0.576 0.803", "Ge 1.845 -0.081 -0.761", "H -2.370 0.162 -1.212", "H -1.897 -1.874 0.157", "H -3.062 0.081 1.189", "H 0.534 0.108 2.167", "H 0.075 2.062 0.844", "H 1.973 -1.617 -0.805", "H 3.225 0.506 -0.394", "H 1.476 0.410 -2.177"], "the reactants' complex": ["Ge 1.730 -0.161 2.231", "Si 1.111 -1.442 0.311", "Ge 2.280 -0.656 -1.623", "F -1.507 1.638 1.789", "F -3.065 -0.599 -1.239", "O -0.157 2.161 -0.542", "O -1.307 0.584 -2.346", "O -2.764 -0.392 1.412", "H 3.166 -0.522 2.669", "H 0.785 -0.423 3.423", "H 1.699 1.346 1.908", "H -0.352 -1.340 0.085", "H 1.435 -2.877 0.541", "H 1.503 -0.986 -2.917", "H 3.679 -1.299 -1.723", "H 2.464 0.875 -1.561", "H -2.029 0.773 1.638", "H -0.829 1.160 -1.678", "H 0.787 1.973 -0.420", "H -0.571 1.984 0.329", "H -2.288 -0.097 -1.725", "H -0.642 -0.033 -2.694", "H -2.244 -1.160 1.697", "H -2.884 -0.507 0.437"], "saddle 1": ["Ge 1.962 -0.316 0.015", "Si -0.047 -1.267 -0.873", "Ge -0.714 -2.298 2.378", "F 0.128 2.849 -1.504", "F 0.094 -1.080 -2.523", "O 0.870 1.473 -3.368", "O -1.701 2.059 0.367", "O -0.671 0.825 2.345", "H 1.718 1.085 0.603", "H 2.568 -1.219 1.103", "H 2.978 -0.187 -1.140", "H -0.161 -2.730 -0.689", "H -1.311 -0.577 -0.554", "H -1.873 -3.192 1.786", "H -0.953 -2.597 3.914", "H 0.494 -3.285 2.142", "H 0.419 2.269 -2.279", "H -1.043 2.298 -0.322", "H 0.599 0.542 -3.243", "H 0.464 1.756 -4.203", "H -2.343 1.486 -0.083", "H -1.072 1.296 1.511", "H -0.667 -0.285 2.214", "H 0.264 1.095 2.402"], "the products' complex": ["Ge 0.783 -2.379 -0.993", "Si 1.001 -0.145 -1.806", "Ge -3.017 -0.083 -0.484", "F 1.804 2.772 0.943", "F 0.251 -0.152 -3.287", "O -0.461 2.294 1.635", "O 2.150 0.056 0.565", "O -0.029 -0.277 2.227", "H -0.195 -2.452 0.194", "H 0.250 -3.305 -2.108", "H 2.148 -2.925 -0.527", "H 0.254 0.889 -1.066", "H 2.380 0.268 -2.146", "H -2.566 1.387 -0.477", "H -4.520 -0.153 -0.813", "H -2.223 -0.859 -1.547", "H 0.829 2.606 1.218", "H 3.036 -0.328 0.650", "H -1.072 2.334 0.881", "H -0.412 1.326 1.884", "H 2.257 1.021 0.700", "H 0.786 -0.326 1.676", "H -2.768 -0.707 0.900", "H -0.664 -0.859 1.781"]}, "run_times": ["search by a learned potential (OrbMol-v2) plus a model of solvation (24 atoms): 566 s on 32 vCPUs (Intel Xeon).", "convergence of saddles, with the descents to their ends, by B3LYP-D4 in C-PCM water, in PySCF, 6 runs (24 atoms): 460 to 1,534 s each on 8 vCPUs (AMD EPYC, Intel Xeon).", "relaxation of the lowest candidates by B3LYP-D4 in C-PCM water, in PySCF, 2 runs (24 atoms): 360 to 933 s each on 8 vCPUs (AMD EPYC, Intel Xeon).", "vibrations by B3LYP-D4 in C-PCM water, in PySCF, 3 runs (24 atoms): 682 to 721 s each on 16 vCPUs (AMD EPYC).", "search by a learned potential (OrbMol-v2) plus a model of solvation, 2 runs (11 to 13 atoms): 15 to 159 s each on 16 vCPUs (AMD EPYC, Intel Xeon).", "relaxation of the lowest candidates by B3LYP-D4 in C-PCM water, in PySCF, 5 runs (2 to 13 atoms): 12 to 132 s each on 4 vCPUs (AMD EPYC).", "vibrations by B3LYP-D4 in C-PCM water, in PySCF, 5 runs (2 to 13 atoms): 7 to 201 s each on 4 vCPUs (AMD EPYC).", "search by a learned potential (OrbMol-v2) plus a model of solvation, 3 runs (2 to 8 atoms): 11 to 27 s each on 4 vCPUs (AMD EPYC).", "def2-TZVPD single points in PySCF, in four functionals in SMD water, and in ωB97M-V also in C-PCM and a vacuum, 8 runs (2 to 24 atoms): 11 to 884 s each on 4 vCPUs (AMD EPYC, Intel Xeon)."]}